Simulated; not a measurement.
{"formula": "NdCdGa", "space_group": "P-62m", "property": "phonon-limited electrical resistivity", "method": {"name": "An attempt at harmonic phonons and their coupling to the electrons by linear response in r²SCAN, without spin–orbit coupling, and then at the Boltzmann equation, whose result our own script scales to the converged plasma energy", "program": "our DFT code"}, "notes": ["Our DFT code relaxed the crystal again in r²SCAN, where its volume is the same. Linear response gave its harmonic phonons and their coupling to the electrons, on a mesh that stands for a supercell 13 Å wide. The electrons' smearing of 0.4 eV, with which the phonons were calculated, can hide a weak charge-density wave. For the sums over the Fermi surface, the phonons and their coupling were interpolated onto a much denser mesh.", "The 4f moments of Nd, which would scatter the carriers too, are left out.", "The remaining notes are on the crystal's structure and ground state.", "Nd is calculated as trivalent, with its 4f electrons held in the core, so their moment and levels are left out. Its PAW file is pslibrary's, regenerated with an added f projector that was set by agreement with VASP."], "caution": "Some of these results are doubtful; see the notes after them.", "structure": {"cell": {"a": 7.398, "c": 4.486}, "sites": [["Nd", "3f", 0.4208, 0, 0], ["Cd", "3g", 0.7528, 0, 0.5], ["Ga", "1a", 0, 0, 0], ["Ga", "2d", "1/3", "2/3", 0.5]], "relaxed_in": "r²SCAN", "starting_structure": "a calculated one from the Materials Project"}, "values": {"resistivity_300K_microohm_cm": null}, "ground_state": {"method": "r²SCAN", "program": "our DFT code", "energy_above_hull_meV_per_atom": 0, "magnetic_order_without_4f_moments": "none"}, "notes_on_the_results": {"notes": ["No value is given. It is a semimetal or a poor metal, with a plasma energy of 1.4 eV in r²SCAN, whose few carriers depend too much on the functional and the mesh.", "The run's numbers follow all the same. They may be far off.", "By the Boltzmann equation, phonons give a perfect crystal 75.3 μΩ cm at 300 K, as the inverse of its mean conductivity. It is 147 in the plane of a and b, and 38.2 along c.", "Carriers, in r²SCAN: a plasma energy of 1.44 eV, 0.13 states per eV per atom at the Fermi level, and a root mean square speed of 0.38 × 10⁶ m/s. The plasma energy is a root mean square over directions. It is 1.01 in the plane of a and b, and 2.04 along c.", "Scattering: λ = 0.12, and λ_tr = 0.13 with each collision counted by how much it turns the current. Half of λ_tr comes from phonons under 12.8 meV. The lifetime, by Drude's formula, is 31.5 fs.", "In μΩ cm, the resistivity is 1207 λ_tr over the square of the plasma energy in eV, times 0.98 for how fully 300 K excites the phonons, and times 0.99 for the rest: the current favours the states that scatter least, and the bands change within kT of the Fermi level. With only the temperature and the phonons' excitation changed, as in Ziman's formula, it rises by 0.349% per K at 300 K, and falls to 14.2 μΩ cm at 77 K, where that formula errs high. Half of the resistivity at 77 K comes from phonons under 11.7 meV.", "The mean free path, weighted by the current, is 14.8 nm. A square wire 8 nm wide along c, the best of three directions at right angles, would have 68.2 μΩ cm, if its walls scatter every electron diffusely. Wires in other directions may differ: in our two tests on cubic metals, they gave up to 7% more in NiAl, and about twice as much in ReO₃.", "By Drude's formula, the resistivity is scaled from the plasma energy on the Fermi surface's mesh to the converged one. The mean free path isn't scaled, and its change with the mesh isn't given. With an eighth of the points on the mesh for the Fermi surface, the resistivity comes out 10% lower, and changes by up to 12% along single directions, and the wire's differs by 9%. That is usually mostly the coarser mesh's own error, and no error bar. The full mesh's density of states is within 3% of the converged one. The phonons' own mesh wasn't refined. At q = (0, 0, 0.5) and q = (0.5, 0, 0.5) in the reciprocal axes of the cell that is given, where a distortion would double the primitive cell, the phonons are merely interpolated, so an instability there could be missed."], "on_the_method": {"known_error": "In our tests it gave 0.35 to 1.6 times the measured resistivities of 37 compounds, and typically 0.85 times, but no crystal in those tests has 4f moments. Those runs had passed the checks that this one failed."}}, "run_times": {"this_property": ["Our DFT code, r²SCAN single point, 2 runs (9 atoms): 11 s (45 k-points) and 55 s (539 k-points) on 4 vCPUs (Intel Xeon).", "Our DFT code, r²SCAN relaxation (9 atoms, 225 k-points, 2 steps): 24 s on 4 vCPUs (Intel Xeon).", "Our DFT code, r²SCAN DFPT electron–phonon coupling with its ground state, Boltzmann resistivity and Eliashberg equations (9 atoms, 96 k-points, 12-point q-mesh, 2,592-point fine k- and q-mesh): 26 min on 60 vCPUs (Intel Xeon).", "Together these used 26 vCPU-hours."]}}